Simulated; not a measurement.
{"formula": "Ca5AuGa2", "space_group": "I4/mcm", "property": "Bader charges", "method": {"name": "r²SCAN, with Bader's analysis of the density", "program": "our DFT code", "known_error": "In our tests on over 100 crystals, our DFT code's and VASP's mean charges of an element differed by 0.01 e in the median, and by about 0.3 e at most, in perchlorates, where our DFT code's match a calculation with all the electrons."}, "notes": ["A Bader charge is not an oxidation state: in a salt it's usually smaller, and in an alloy it also counts how the atoms share the space.", "Our own script averages the atoms' charges, and gives any maximum of the density on a bond between two like atoms of a non-metal or metalloid to those atoms.", "Electrons between the atoms, as in an electride, count as an atom's unless the density has a maximum there.", "The values leave out spin–orbit coupling."], "structure": {"cell": {"a": 7.797, "c": 15.007}, "sites": [["Ca", "4c", 0, 0, 0], ["Ca", "16l", 0.1744, 0.6744, 0.1445], ["Au", "4a", 0, 0, 0.25], ["Ga", "8h", 0.3867, 0.8867, 0]], "relaxed_in": "r²SCAN", "starting_structure": "a calculated one from the Alexandria database"}, "values": {"mean_charges_e": {"Ca": 1.27, "Au": -2.56, "Ga": -1.89}, "mean_basin_volumes_Å3": {"Ca": 17.5, "Au": 58.2, "Ga": 41.1}}, "ground_state": {"method": "r²SCAN", "program": "our DFT code", "energy_above_hull_meV_per_atom": 32, "magnetic_order": "none"}, "run_times": {"this_property": ["Our DFT code, r²SCAN single point with Bader charges (16 atoms, 200 k-points): 43 s on 4 vCPUs (AMD EPYC)."]}}